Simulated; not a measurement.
{"formula": "BaPdMoO6", "space_group": "P312", "property": "effective masses", "method": {"name": "r²SCAN without spin–orbit coupling or phonons, as the bare bands' conductivity masses, averaged over each edge's carriers at 300 K", "program": "The DFT code and BoltzTraP2 26.3.1"}, "notes": ["A carrier's mass is the harmonic mean over directions.", "The distance to the next band is the least at one k-point, among the states within 0.1 eV of the edge.", "Values are capped at 50 mₑ. A heavier mass is only rough, and the interpolation's noise can make it far too light.", "Coordinates of k are in the reciprocal axes of the conventional cell.", "The remaining notes are on the crystal's structure and ground state.", "In our tests on compounds of Rh, Ir, Pd, Pt or Au with oxygen or a halogen, the gap in r²SCAN was typically 30 to 50% narrower than HSE06's, which may itself be too wide."], "caution": "Some of these results are doubtful; see the notes after them.", "values": {"electron_mass_mₑ": 3.4, "electron_masses_by_direction_mₑ": {"in the ab plane": 2.3, "along c": "over 50"}, "electron_density_of_states_mass_mₑ": 7.7, "effective_density_of_conduction_states_at_300_K_per_cm3": 5.4e+20, "conduction_bottom_at": "near k = (0.33, 0.33, 0.48)", "distance_to_the_next_conduction_band_eV": 0.34, "hole_mass_mₑ": 1.6, "hole_masses_by_direction_mₑ": {"in the ab plane": 1.3, "along c": 3.2}, "hole_density_of_states_mass_mₑ": 2.6, "effective_density_of_valence_states_at_300_K_per_cm3": 1e+20, "valence_top_at": "near k = (0.33, 0.33, 0.01)", "distance_to_the_next_valence_band_eV": 0.41}, "structure": {"cell": {"a": 5.258, "c": 5.682}, "sites": [["Ba", "1a", 0, 0, 0], ["Pd", "1d", "1/3", "2/3", 0.5], ["Mo", "1f", "2/3", "1/3", 0.5], ["O", "6l", 0.3911, 0.0107, 0.3097]], "relaxed_in": "r²SCAN", "starting_structure": "a calculated one from the Alexandria database"}, "ground_state": {"method": "r²SCAN", "program": "dft", "energy_above_hull_meV_per_atom": 123, "magnetic_order": "none"}, "notes_on_the_results": {"notes": ["Electrons, whose edge lies at a point near k = (0.33, 0.33, 0.48): 2.27 mₑ in the ab plane and 120 along c, with a harmonic mean of 3.38. Their density-of-states mass, with all bands and valleys, is 7.73 mₑ. At the edge's own wavevector, the next band lies 0.55 eV higher. Among the states within 0.1 eV of the edge, that vertical distance falls to about 0.34 eV."], "on_the_method": {"known_error": "We have no test on bands as narrow as its electrons', whose masses depend strongly on the functional, and whose real carriers often hop as small polarons."}}, "run_times": {"this_property": ["r²SCAN single point with band energies, 3 runs (9 atoms, 81 k-points): from 7 s (bands at 8 k-points) to 14 s (bands at 65 k-points) on 4 vCPUs (AMD EPYC), summing to 29 s.", "r²SCAN single point with band energies, 3 runs (9 atoms, 81 k-points): from 5 s (bands at 212 k-points) to 18 s (bands at 320 k-points) on 16 vCPUs (AMD EPYC), summing to 35 s.", "BoltzTraP2, band interpolation and Boltzmann transport (9 atoms, 4 bands, 249 irreducible k-points): 10 s on 4 vCPUs (Intel Xeon).", "Together these used 12 vCPU-minutes."]}}